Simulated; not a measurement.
{"material": "amorphous SiO₂/largely crystalline HfO₂ with an oxide layer of 75% Sn and 25% Ti", "family": "dipole layers between amorphous silica and largely crystalline hafnia", "design": {"dopant": "Ti", "codopant": "Sn", "share": 75}, "added_cations_1e14_per_cm2": {"Sn": 5.44, "Ti": 1.81}, "method": "Learned potentials made this structure. NEP89 quenched the two films, and PET-MAD relaxed them, and then, with every mass set to 25 u, melted the middle of the stack at 5000 K, held it at 3200 K for 4.5 ps, cooled it to 1400 K in 9 ps and then to 100 K, and relaxed it. r²SCAN at 500 eV (PAW, Γ point, dipole correction) then relaxed it for up to 12 steps, towards 0.12 eV/Å. Atoms tagged 0 stayed where the potentials put them, and those tagged 2 moved as one body. The undoped stacks' and crystalline oxides' values were calculated beforehand in the DFT code, with the same PAW files. A threshold shift is the vacuum step of a blank, which is the same stack with a layer of HfO₂, less this stack's.", "check_against_measurements": "This method missed its check: for six elements, differences between mean shifts were 0.32 V off, where 0.25 was allowed and predicting no change gives 0.44. That supports a large change's direction, and not its size. The other quantities are unchecked. No measured shift was compared for Sn. Measured with Ti alone, in other stacks: about +0.25 V for 1 nm of its oxide (Maeng et al., Applied Physics Letters 96, 082905, 2010).", "limits": "There is no silicon channel, gate metal or fixed charge, and the layer was put at the interface by hand. The potentials have no explicit long-range electrostatics. PET-MAD's energies favour large dipoles more than r²SCAN's do, so it probably exaggerates differences between layers. The slab's free faces can set its gap. The melt's height is fixed by an assumed volume for each oxide, which the added thickness mostly repeats.", "note": "This is one small glass. Its step scatters from glass to glass by 0.6 to 1.2 V, depending on the layer, so only the mean of many is a prediction. A state's shares are as the DFT code divides it among the atoms, and another division would give other shares.", "zero_of_the_shifts": "The blank only adds HfO₂ to HfO₂, which should shift nothing, yet its vacuum step lies 0.26 ± 0.05 V from that of the stack with no layer, for an unknown cause. So the zero of these shifts is unsure by about that much, and those from the blank were mostly more negative than the measured ones. This layer's mean shift is negative from the blank and positive from the stack with no layer, so the calculation doesn't show which way it moves a threshold.", "threshold_shift_of_all_cells_V": {"mean": -0.177, "standard_error": 0.064, "cells": 120, "mean_from_the_stack_with_no_layer": 0.059}, "r2SCAN": {"vacuum_step_hafnia_less_silica_eV": -0.707, "slab_gap_eV": 2.194, "highest_filled_state_shares": {"O": 0.94, "Si": 0.0, "Hf": 0.05, "Sn": 0.0, "Ti": 0.0}, "lowest_empty_state_shares": {"O": 0.57, "Si": 0.02, "Hf": 0.02, "Sn": 0.39, "Ti": 0.0}, "threshold_shift_V": -0.319, "largest_force_left_eV_per_angstrom": 0.596, "dopants": {"Sn": {"effective_coordination_number": 5.05, "oxygen_bond_angstrom": 2.039, "share_of_its_oxygens_on_Si": 0.36, "share_of_its_oxygens_on_Hf": 0.68}, "Ti": {"effective_coordination_number": 3.84, "oxygen_bond_angstrom": 1.813, "share_of_its_oxygens_on_Si": 0.29, "share_of_its_oxygens_on_Hf": 0.71}}, "Si_O_Si_bridges": 41, "oxygens_on_one_Si": 14, "O_O_bonds": 0}, "structure_from_the_learned_potentials": {"cell_angstrom": [10.5, 10.5, 29.0], "elements": "O Si O Si O O O O O O Si O Si O O O O Si O Si O O O Si O O Si O O O O Si Si Si O O Si O Si O O O O O O O Si Si Si O Si O Si Si O Si O O O O Si O Si Si O O O O O O Si O O Hf O O O O O O O Hf O O Hf O O Hf Hf Hf Hf O O O O O Hf O O O O O Hf O Hf Hf Hf O Hf O Hf Hf O O O Hf O Hf Hf O O O O Hf O O O O O O Hf O O Hf O O Hf O O Hf Hf O O O O O O Sn O Ti Sn Sn O O O O Sn O O O O Sn Sn O O O O Ti", "tags": "100011000101101101011011100110011111000111001110001001111000010000000100112112122211122211122211212112212121122112112112212212222112221121122211111111111111111111111111", "positions_angstrom": [[1.022, 3.143, 10.425], [8.499, 0.38, 6.383], [6.005, 5.307, 7.975], [9.253, 5.872, 6.918], [6.798, 1.998, 11.921], [7.076, 3.443, 9.674], [2.183, 1.842, 8.164], [8.112, 10.235, 7.826], [0.698, 2.908, 6.243], [6.426, 8.997, 9.392], [9.8, 2.844, 7.09], [0.021, 6.791, 10.335], [0.952, 1.908, 9.35], [5.594, 0.103, 7.357], [3.322, 6.121, 11.476], [6.831, 7.91, 14.594], [1.512, 9.627, 7.832], [6.595, 7.97, 10.649], [10.091, 1.973, 8.427], [9.292, 7.54, 9.647], [4.625, 4.348, 9.952], [7.318, 10.379, 5.371], [6.251, 1.033, 9.554], [4.772, 5.491, 11.13], [6.672, 8.651, 12.127], [7.854, 5.862, 6.086], [1.434, 7.113, 6.069], [9.357, 10.281, 12.277], [2.802, 8.269, 9.848], [1.994, 0.681, 5.803], [9.397, 4.352, 7.456], [9.701, 0.011, 10.685], [0.007, 8.662, 16.374], [0.463, 3.536, 11.962], [9.482, 7.291, 12.845], [3.952, 8.595, 12.419], [5.011, 2.874, 6.168], [5.503, 6.865, 5.868], [4.252, 7.87, 5.876], [7.968, 7.16, 10.454], [1.5, 7.699, 12.204], [0.69, 0.587, 10.286], [9.069, 6.907, 8.181], [4.816, 9.271, 5.16], [9.529, 9.142, 9.823], [5.49, 6.808, 10.522], [5.702, 4.124, 13.857], [2.5, 8.381, 8.224], [2.096, 2.129, 6.559], [8.59, 2.023, 6.36], [2.947, 7.735, 11.452], [5.71, 4.23, 5.587], [5.738, 3.947, 8.851], [0.206, 6.73, 11.959], [7.15, 3.35, 14.133], [7.245, 1.98, 10.394], [0.386, 5.147, 12.207], [1.685, 7.072, 7.688], [0.053, 6.23, 5.95], [9.991, 10.393, 6.077], [1.025, 9.971, 6.302], [5.575, 4.863, 12.387], [6.66, 10.376, 8.538], [6.28, 5.552, 6.374], [3.852, 8.416, 7.342], [5.303, 1.534, 5.286], [3.381, 3.003, 6.134], [5.571, 2.79, 7.713], [1.128, 8.597, 5.474], [9.55, 2.853, 12.297], [5.718, 0.02, 5.733], [2.946, 6.941, 5.383], [8.59, 2.75, 19.686], [10.146, 1.382, 19.68], [6.486, 9.279, 22.02], [8.166, 7.94, 19.84], [1.331, 5.45, 20.276], [6.483, 4.032, 22.022], [7.126, 10.407, 13.908], [8.236, 3.706, 23.833], [8.235, 8.957, 23.833], [4.733, 5.146, 22.315], [4.478, 0.008, 20.219], [4.787, 7.944, 20.006], [1.305, 4.077, 18.798], [9.984, 9.28, 22.017], [1.242, 1.264, 23.78], [8.234, 10.395, 22.307], [4.699, 3.973, 18.343], [2.949, 1.445, 19.737], [10.442, 1.376, 16.35], [9.987, 1.305, 21.826], [4.736, 1.264, 23.78], [2.982, 4.033, 22.022], [0.383, 2.419, 18.045], [1.287, 0.196, 20.135], [4.736, 10.394, 22.308], [9.284, 0.519, 17.88], [1.232, 3.704, 23.84], [2.919, 2.992, 18.372], [5.543, 5.86, 17.855], [6.485, 6.556, 21.831], [2.984, 7.81, 23.412], [8.016, 5.418, 19.94], [2.984, 2.557, 23.407], [5.279, 9.114, 13.901], [9.985, 2.559, 23.408], [9.317, 8.775, 15.307], [2.862, 6.78, 16.349], [1.23, 8.957, 23.834], [1.234, 5.144, 22.315], [10.017, 6.924, 19.633], [6.451, 0.21, 18.402], [2.987, 1.31, 21.82], [8.322, 0.201, 20.212], [2.936, 6.895, 19.691], [4.73, 3.704, 23.836], [6.372, 6.706, 19.621], [4.755, 9.409, 18.556], [9.988, 4.029, 22.021], [8.227, 1.267, 23.778], [4.369, 3.17, 13.946], [1.241, 6.516, 23.784], [1.233, 10.396, 22.307], [1.21, 7.872, 19.769], [2.989, 6.56, 21.828], [2.983, 9.284, 22.025], [9.984, 6.556, 21.83], [8.236, 6.516, 23.786], [10.155, 5.303, 18.36], [6.73, 1.758, 19.701], [6.483, 1.306, 21.822], [4.736, 8.953, 23.833], [6.485, 7.808, 23.412], [3.485, 0.41, 17.89], [6.616, 3.337, 18.337], [9.985, 7.812, 23.409], [2.056, 2.05, 15.642], [6.494, 8.211, 17.837], [6.482, 2.558, 23.405], [8.236, 5.146, 22.313], [4.735, 6.513, 23.79], [4.836, 2.529, 19.859], [4.733, 5.319, 20.146], [1.625, 3.144, 13.046], [5.637, 5.233, 15.011], [1.083, 7.476, 16.094], [8.815, 4.587, 14.991], [9.473, 1.409, 14.702], [2.649, 3.46, 14.483], [8.171, 1.628, 13.281], [8.413, 8.829, 13.523], [4.458, 7.699, 15.459], [9.73, 8.27, 17.832], [9.074, 3.259, 16.545], [3.327, 8.049, 17.958], [8.13, 9.464, 18.477], [4.698, 2.672, 16.636], [8.64, 1.163, 10.265], [7.944, 5.684, 16.649], [2.537, 5.046, 15.302], [8.404, 4.24, 18.191], [6.271, 6.751, 16.143], [4.481, 0.054, 15.085], [2.781, 5.531, 18.082], [1.248, 2.748, 20.3], [0.798, 10.072, 16.429], [3.728, 1.27, 16.236]]}, "structure_after_r2SCAN": {"cell_angstrom": [10.5, 10.5, 29.0], "elements": "O Si O Si O O O O O O Si O Si O O O O Si O Si O O O Si O O Si O O O O Si Si Si O O Si O Si O O O O O O O Si Si Si O Si O Si Si O Si O O O O Si O Si Si O O O O O O Si O O Hf O O O O O O O Hf O O Hf O O Hf Hf Hf Hf O O O O O Hf O O O O O Hf O Hf Hf Hf O Hf O Hf Hf O O O Hf O Hf Hf O O O O Hf O O O O O O Hf O O Hf O O Hf O O Hf Hf O O O O O O Sn O Ti Sn Sn O O O O Sn O O O O Sn Sn O O O O Ti", "tags": "100011000101101101011011100110011111000111001110001001111000010000000100112112122211122211122211212112212121122112112112212212222112221121122211111111111111111111111111", "positions_angstrom": [[0.882, 3.199, 10.344], [8.499, 0.38, 6.383], [6.005, 5.307, 7.975], [9.253, 5.872, 6.918], [6.823, 1.948, 11.905], [7.098, 3.451, 9.673], [2.183, 1.842, 8.164], [8.112, 10.235, 7.826], [0.698, 2.908, 6.243], [6.448, 8.958, 9.297], [9.8, 2.844, 7.09], [0.144, 6.784, 10.245], [0.959, 1.924, 9.313], [5.594, 0.103, 7.357], [3.436, 6.169, 11.474], [7.144, 7.587, 14.136], [1.512, 9.627, 7.832], [6.688, 7.978, 10.558], [10.091, 1.973, 8.427], [9.373, 7.53, 9.624], [4.666, 4.335, 9.997], [7.318, 10.379, 5.371], [6.326, 1.016, 9.581], [4.875, 5.52, 11.124], [6.83, 8.807, 11.939], [7.854, 5.862, 6.086], [1.434, 7.113, 6.069], [9.471, 10.289, 12.253], [2.87, 8.284, 9.803], [1.994, 0.681, 5.803], [9.397, 4.352, 7.456], [9.792, 0.02, 10.642], [0.594, 8.546, 15.951], [0.567, 3.659, 11.893], [9.653, 7.11, 12.712], [4.118, 8.641, 12.239], [5.011, 2.874, 6.168], [5.503, 6.865, 5.868], [4.252, 7.87, 5.876], [8.066, 7.153, 10.452], [1.622, 7.822, 12.106], [0.765, 0.61, 10.269], [9.069, 6.907, 8.181], [4.816, 9.271, 5.16], [9.583, 9.15, 9.816], [5.601, 6.801, 10.477], [5.773, 4.061, 13.774], [2.5, 8.381, 8.224], [2.096, 2.129, 6.559], [8.59, 2.023, 6.36], [3.072, 7.782, 11.369], [5.71, 4.23, 5.587], [5.738, 3.947, 8.851], [0.444, 6.747, 11.845], [7.222, 3.274, 14.006], [7.295, 2.002, 10.374], [0.871, 5.222, 12.143], [1.685, 7.072, 7.688], [0.053, 6.23, 5.95], [9.991, 10.393, 6.077], [1.025, 9.971, 6.302], [5.72, 4.957, 12.391], [6.66, 10.376, 8.538], [6.28, 5.552, 6.374], [3.852, 8.416, 7.342], [5.303, 1.534, 5.286], [3.381, 3.003, 6.134], [5.571, 2.79, 7.713], [1.128, 8.597, 5.474], [9.531, 3.427, 12.518], [5.718, 0.02, 5.733], [2.946, 6.941, 5.383], [9.276, 2.532, 19.242], [10.827, 1.136, 19.247], [7.176, 9.044, 21.545], [8.822, 7.725, 19.334], [2.03, 5.216, 19.766], [7.174, 3.797, 21.546], [7.385, 10.173, 13.997], [8.927, 3.471, 23.357], [8.926, 8.723, 23.358], [5.424, 4.912, 21.84], [5.167, -0.194, 19.736], [5.473, 7.739, 19.522], [1.984, 3.851, 18.297], [10.675, 9.045, 21.542], [1.933, 1.029, 23.305], [8.925, 10.16, 21.832], [5.413, 3.748, 17.856], [3.619, 1.225, 19.286], [10.925, 1.242, 15.926], [10.678, 1.071, 21.351], [5.427, 1.029, 23.304], [3.672, 3.798, 21.547], [1.039, 2.148, 17.589], [1.967, -0.02, 19.642], [5.426, 10.159, 21.833], [9.83, 0.37, 17.376], [1.923, 3.469, 23.365], [3.596, 2.748, 17.873], [6.501, 5.569, 17.507], [7.175, 6.322, 21.355], [3.675, 7.575, 22.936], [8.696, 5.188, 19.517], [3.674, 2.322, 22.932], [5.501, 8.968, 13.655], [10.676, 2.325, 22.933], [9.725, 8.692, 15.084], [3.387, 6.545, 15.902], [1.921, 8.722, 23.359], [1.925, 4.91, 21.839], [10.754, 6.757, 19.226], [7.091, -0.023, 17.928], [3.678, 1.075, 21.345], [9.01, -0.04, 19.714], [3.649, 6.629, 19.237], [5.421, 3.469, 23.36], [7.07, 6.53, 19.248], [5.38, 9.194, 18.077], [10.678, 3.794, 21.546], [8.918, 1.032, 23.302], [4.529, 3.029, 13.616], [1.931, 6.282, 23.309], [1.924, 10.161, 21.832], [1.942, 7.663, 19.321], [3.68, 6.325, 21.352], [3.674, 9.05, 21.55], [10.675, 6.321, 21.355], [8.927, 6.281, 23.31], [10.806, 5.156, 17.917], [7.417, 1.514, 19.223], [7.173, 1.072, 21.346], [5.426, 8.719, 23.358], [7.176, 7.573, 22.937], [4.074, 0.169, 17.464], [7.372, 3.067, 17.754], [10.676, 7.577, 22.934], [2.453, 1.936, 15.322], [7.123, 8.018, 17.278], [7.173, 2.324, 22.93], [8.927, 4.911, 21.837], [5.425, 6.278, 23.314], [5.56, 2.325, 19.324], [5.392, 5.099, 19.666], [1.609, 2.868, 12.83], [5.554, 5.053, 15.051], [1.658, 7.376, 15.617], [9.034, 3.896, 14.527], [9.512, 1.68, 14.469], [2.801, 3.297, 14.129], [8.154, 1.276, 13.138], [8.678, 8.652, 13.411], [4.87, 7.598, 15.036], [10.455, 8.169, 17.455], [9.995, 3.322, 16.145], [3.995, 7.764, 17.491], [8.758, 9.248, 17.974], [5.364, 2.447, 16.17], [8.752, 1.264, 10.391], [8.506, 5.412, 15.684], [2.681, 4.863, 14.904], [9.107, 4.05, 17.852], [6.793, 6.528, 15.753], [4.755, 0.001, 14.681], [3.516, 5.263, 17.582], [1.917, 2.538, 19.8], [1.327, 9.982, 15.818], [4.181, 1.194, 15.908]]}, "run_times": ["melt and quench of 2 cells with the learned potential PET-MAD, 64 runs (168 atoms): 2,033 to 5,583 s each on 4 vCPUs (AMD EPYC, Intel Xeon).", "r²SCAN relaxation, 127 runs (168 atoms): 109 to 1,089 s each on 16 vCPUs (AMD EPYC, Intel Xeon).", "HSE06 single point, 3 runs (168 atoms): 490 to 1,494 s each on 16 vCPUs (AMD EPYC, Intel Xeon)."]}